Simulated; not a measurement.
{"formula": "BaCuSn2", "space_group": "Cmcm", "property": "surface energy and work function", "of": {"face": "(1 1 0)", "termination": "Ba, with Sn at 0.66 Å beneath it as cut"}, "method": {"name": "r²SCAN on a slab", "program": "dft", "known_error": "In our r²SCAN tests, work functions were 0.2 eV too low on average and up to 0.7 (37 faces of 16 crystals), and five elements' mean surface energies within 21% of measurement; compounds' are untested."}, "notes": ["The surface stress is rough: in our test on one face of a metal, it went from 0.8 to 1.9 N/m with the mesh and the thickness.", "The cut breaks 17.1 Ba–Sn (3.60 to 3.82 Å), 8.6 Ba–Cu (3.63 Å), 4.3 Cu–Sn (2.79 Å) and 4.3 Sn–Sn (3.36 Å) bonds per nm², for the two new faces together.", "The slab is bare and stoichiometric. A learned potential (PET-OMat) chose its cut and starting positions, from which r²SCAN relaxed it. A reconstruction may have been missed, and no other thickness was tried.", "The values leave out spin–orbit coupling."], "values": {"surface_energy_J_per_m2": 0.6, "work_function_eV": 2.73, "tensile_surface_stress_averaged_over_directions_N_per_m": 0.8, "outer_atoms_move_out_from_slab_middle_A": {"Ba": -0.11}}, "structure": {"cell": {"a": 4.832, "b": 19.423, "c": 4.672}, "sites": [["Ba", "4c", 0, 0.109, 0.25], ["Cu", "4c", 0, 0.3204, 0.25], ["Sn", "4c", 0, 0.4568, 0.25], ["Sn", "4c", 0, 0.7491, 0.25]], "relaxed_in": "r²SCAN", "starting_structure": "a calculated one from the Materials Project", "slab": {"atoms": 24, "thickness_A": 14.1, "surface_cell": {"a": 4.67, "b": 10.01, "gamma": 90.0}}}, "ground_state": {"method": "r²SCAN", "program": "dft", "energy_above_hull_meV_per_atom": 25, "magnetic_order": "none"}, "run_times": {"this_property": ["The learned potential PET-OMat, first guess at the structure, which DFT may not use (8 atoms): 6 s on 4 vCPUs (Intel Xeon).", "The learned potential PET-OMat, screening and relaxations of candidate slabs, 3 runs (at most 112 atoms): from 30 s (1 face) to 2.0 min (13 faces) on 16 vCPUs, summing to 3.1 min.", "r²SCAN relaxation in a fixed cell, 4 runs (cell with vacuum): from 29 s (16 atoms, 64 k-points, 5 steps) to 83 s (24 atoms, 32 k-points, 7 steps) on 16 vCPUs (AMD EPYC), summing to 3.7 min.", "r²SCAN single point, 8 runs: from 27 s (8 atoms, 1,008 k-points) to 76 s (32 atoms, 81 k-points, cell with vacuum) on 16 vCPUs (AMD EPYC), summing to 5.7 min.", "Together these used 3.3 vCPU-hours.", "These runs were for 4 cuts of its faces together."]}}